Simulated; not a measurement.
{"formula": "K3Sr2OsO6", "space_group": "C2/m", "property": "magnetic ground state among collinear orders", "method": {"name": "r²SCAN", "program": "dft", "known_error": "On insulators without a U in our tests, it told rightly whether a magnet has a net moment or is an antiferromagnet in 124 of 135, missed measured ordered moments by 0.4 μB on average, and gave an order to 9 of 22 that really have none. Its competing phases and elements may have used any of our builds. Put on one zero, their energies agreed within 0.13 meV per atom in nine of ten, but about one magnetic run in fifty ended in another state."}, "notes": ["The moments are spins alone, and a site's is that within a sphere whose radius is about 0.4 of its atom's shortest bond. That holds only a third to three quarters of a 4d or 5d ion's spin.", "A label such as O1 counts that element's sites, in the structure's order.", "The values with spin–orbit coupling rest on a further run, with no atom moved and the spins started along c. All the others leave it out.", "With spin–orbit coupling a gap in r²SCAN is usually too narrow, so it needn't be nearer the real one than the gap without.", "The magnetic orders were compared without spin–orbit coupling, which is strong on Os, and can change which is lowest."], "caution": "Some of these results are doubtful; see the notes after them.", "structure": {"cell": {"a": 6.058, "b": 10.489, "c": 6.421, "beta": 108.48}, "sites": [["K", "2a", 0, 0, 0], ["K", "4g", 0, 0.337, 0], ["Sr", "4h", 0, 0.1669, 0.5], ["Os", "2d", 0, 0.5, 0.5], ["O", "4i", 0.2878, 0, 0.687], ["O", "8j", 0.2004, 0.3626, 0.6888]], "relaxed_in": "r²SCAN", "starting_structure": "a calculated one from the Alexandria database"}, "values": {"magnetic_order": "antiferromagnetic", "kind_of_order_is_decided_in_this_method": true, "net_moment_μB_per_formula_unit": 0.0, "site_moments_μB": {"Os": [1.45, -1.45], "O1": [0.12, -0.12], "O2": [0.12, -0.12]}, "with_spin_orbit": {"sizes_of_spin_moments_μB": {"Os": 1.4}}, "without_it_on_the_same_k_points": {"sizes_of_spin_moments_μB": {"Os": 1.45}}, "list_of_orders": [{"order": "the ground state's order (spins opposed in 2/3 of the Os–Os pairs at 6.06 Å, all at 6.42 Å and all at 7.30 Å)", "energy_meV_per_magnetic_atom": -7.5}, {"order": "spins opposed in 2/3 of the Os–Os pairs at 6.06 Å, all at 6.42 Å and none at 7.30 Å", "energy_meV_per_magnetic_atom": -6.0}, {"order": "spins opposed in 2/3 of the Os–Os pairs at 6.06 Å, none at 6.42 Å and all at 7.30 Å", "energy_meV_per_magnetic_atom": -5.9}, {"order": "spins opposed in 2/3 of the Os–Os pairs at 6.06 Å, none at 6.42 Å and none at 7.30 Å", "energy_meV_per_magnetic_atom": -4.2}, {"order": "parallel spins", "energy_meV_per_magnetic_atom": 0}]}, "ground_state": {"method": "r²SCAN", "program": "dft", "energy_above_hull_meV_per_atom": 11}, "notes_on_the_results": {"notes": ["By their coarse meshes of k-points, the list's energies can be several meV off.", "Spins are opposed in 2/3 of the Os–Os pairs at 6.06 Å and in all at 6.42 Å. With its spins parallel, the net moment is 3.00 μB per formula unit, which counts the spin outside the spheres too.", "This is the lowest state found from seven collinear starts. The list's distances and energies, per Os, are from rougher runs with fewer k-points, on the structure relaxed from parallel spins. With the full k-points, and relaxed only where that promised a gain, this state lies 7.5 meV per Os below parallel spins. Relaxing this order promised next to no gain, so its structure is the one to which the parallel start relaxed. The list leaves out further states, from −3.0 up.", "Without a U, the gap in r²SCAN of a compound with moments on an open d shell can be several times too narrow."]}}